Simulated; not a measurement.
{"formula": "K2NpO2Cl4", "space_group": "C2/m", "property": "band gap", "method": {"name": "HSE06, without phonons or spin–orbit coupling", "program": "dft", "known_error": "We have no test on such magnets, and in our tests on four magnetic dioxides of actinides HSE06 missed the measured gap by 0.3 eV on average."}, "notes": ["The least direct gap is taken within one spin.", "HSE06's band edges were sought on its k-mesh, at points where the ground state's bands lie at or near their edges, and where its own levels pointed to a narrower gap. So a place that symmetry doesn't fix is usually taken from those bands, and is only rough.", "Spin–orbit coupling, which is left out, splits a partly filled f shell, and may change this gap markedly.", "Coordinates of k are in the reciprocal axes of the conventional cell.", "The remaining notes are on the crystal's structure and ground state.", "A partly filled 5f shell has several states in r²SCAN, and a calculation can end in one that is up to 0.1 eV per atom above the lowest, with another gap and another ranking of the magnetic orders.", "The ground state's moments on neptunium are the spins alone, without the orbital moments that spin–orbit coupling brings. The real moments on neptunium, and their order, may be quite different, or they may vanish.", "r²SCAN puts the filled 5f levels of neptunium too high and the empty ones too low, so the real gap may be much wider than r²SCAN's, as it was by 1.5 to 2 eV in our tests of three dioxides.", "r²SCAN+rVV10 can choose the wrong magnetic order, or give one to a crystal that really has none."], "caution": "The crystal's structure or ground state is in some doubt; see the notes after the results.", "structure": {"cell": {"a": 11.035, "b": 7.362, "c": 5.348, "beta": 80.69}, "sites": [["K", "4i", 0.3349, 0, 0.3122], ["Np", "2a", 0, 0, 0], ["O", "4i", 0.1231, 0, 0.7459], ["Cl", "8j", 0.1098, 0.2628, 0.2165]], "relaxed_in": "r²SCAN+rVV10", "starting_structure": "a calculated one, made by putting other elements into a structure from the Materials Project or the Crystallography Open Database and relaxing it with the learned potential PET-OMat"}, "values": {"band_gap_eV": 3.24, "gap_type": "indirect", "valence_top_at": "zone-boundary point k = (1, 0, 0)", "conduction_bottom_at": "zone-boundary point k = (0.5, 0.5, 0)", "least_direct_gap_eV": 3.29, "least_direct_gap_at": "near k = (0, 0.49, 0)", "band_gap_with_spin_orbit_eV": null, "sizes_of_the_largest_moments_within_atomic_spheres_μB": {"Np": 0.81}}, "ground_state": {"method": "r²SCAN+rVV10", "program": "dft", "energy_above_hull_meV_per_atom": 0, "band_gap_eV": 1.27, "band_gap_with_spin_orbit_eV": 0.94, "magnetic_order": "ferromagnetic", "kind_of_order_is_decided_in_this_method": false}, "notes_on_the_results": {"notes": ["Both edges belong to the majority spin.", "HSE06 with spin–orbit coupling isn't set up here for magnets. The change that the coupling makes in r²SCAN+rVV10 would leave a gap of 2.91 eV, but what it does to this partly filled shell there needn't hold in HSE06.", "The remaining notes are on the crystal's structure and ground state.", "The magnetic order is undecided, since the lowest states are too close to rank with confidence.", "The gap depends on the order: in r²SCAN+rVV10 and on the same k-points, another state, with opposed spins and no net moment, has a gap that is 0.08 eV wider."]}, "run_times": {"this_property": ["HSE06 single point with band energies, 2 runs (9 atoms, 36 k-points, bands at 5 k-points, spin-polarised): 2.0 to 2.1 min each on 16 vCPUs (Intel Xeon).", "PBEsol+U single point, 2 runs (9 atoms, 12 k-points, spin-polarised): 6 to 7 s each on 4 vCPUs (Intel Xeon).", "PBEsol+U search for the lowest filling of the orbitals (9 atoms, 12 k-points, spin-polarised, light settings): 20 s on 4 vCPUs (Intel Xeon).", "Together these used 69 vCPU-minutes."]}}